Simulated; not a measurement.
{"property": "formation energy and charge levels of a defect in a 2D semiconductor or insulator", "host": "monolayer ZrSe₂ (1T)", "formula": "ZrSe2", "defect": "Ti on a site of Zr", "symbol": "Ti_Zr", "series": ["Atoms on a site of Zr, in monolayer ZrSe₂, with what is put in changing", "Monolayers with Ti on the site of a cation, with the host changing"], "method": "Plane-wave PAW DFT in our DFT code, on a free-standing monolayer that repeats only in its plane, with no symmetry and no vibrations. r²SCAN+rVV10 made 59 rough relaxations in a cell of 36 sites at one k-point, from different sites, remade bonds, random moves and net spins, and from the lowest neutral shapes among 120 relaxations in the learned potential PET-MAD and in another. r²SCAN+rVV10 relaxed the lowest few at each charge in the main cell of 108 sites at Γ, and HSE06, which has no dispersion here, relaxed the lowest few of those, and each charge's shape at the next. r²SCAN+rVV10 also tried HSE06's lowest. rev-vdW-DF2 relaxed only r²SCAN+rVV10's lowest, or failing that HSE06's. Each of these three functionals has its own lattice, which is held. Forces were brought under 0.025 eV/Å. The charges from −2 to +2 were tried. The screened hybrid is a single point on HSE06's structure. It is r²SCAN with a share of exact exchange that follows the sheet's calculated screening, from 7% at short range to 100% at long range. Spin–orbit coupling is only in the values that name it, which are single points with any moment along the normal. Each listed charge's lowest state in the main cell was tested by our DFT code's search for lower electronic states. A charged cell is corrected to a lone defect by our own form of the dielectric-slab correction (after Komsa and others, Phys. Rev. X 4, 031044), with r²SCAN+rVV10's static polarisabilities and the far atoms' potentials.", "lab_check_and_known_error": "This kind missed its lab check for levels, sites and ionisation energies, and passed it for the type of doping. The levels were measured by tunnelling in Mo and W dichalcogenides on substrates, while these sheets are free, and are themselves uncertain by 0.1 to 0.35 eV. With spin–orbit shifts added, HSE06's one-electron levels missed 21 measured depths by 0.30 eV on average (14% of the gap, against a mark of 10%), mostly by being shallower, and ordered 87% of clearly different pairs rightly. Its charge transition levels missed 12 by 0.29 eV (15%), the screened hybrid's by 0.27 (14%), and both ordered only 55% rightly. HSE06 had the measured type of doping in 24 of 26 cases, and the site, shape or spin in 10 of 14, some of them measured on thicker crystals, and two hosts' ionisation energies missed by 3% on average. Before doubtful measurements were set aside those were 25 of 29, 10 of 15 and, for three hosts, 6%. No formation energy was checked against a measurement. In r²SCAN+rVV10, and mostly in Mo and W dichalcogenides, a cell about twice as large moved formation energies and levels by 0.02 eV on average (under 1% of the mean energy or gap), though a shallow carrier's can move by 0.2. In that functional VASP repeated 49 formation energies to 0.02 eV on average (0.7% of their mean size), and 99 levels to under 0.01 eV (0.3% of the gap). In 59 cases from across this kind, a search with three times the starts found an HSE06 state that was over 0.1 eV lower (4% of a typical gap) at 10 of 195 charges, by up to 0.85 eV, though at none in a Mo or W dichalcogenide.", "definitions": "A defect counts as named while its guests stay near their sites and no other atom leaves its own by most of a bond. Other defects of the same atoms, such as swaps, weren't searched in full. Charge transition levels are thermodynamic, between the lowest shapes and spins found at each charge, and include the weakly screened energy of charging a sheet in vacuum. Of the band gaps, only the screened hybrid's and G₀W₀'s have that energy too, so a level just beyond another method's edge (a negative depth) can be inside a free sheet's gap. The screened hybrid's depths can be a few tenths of an eV too large, as its gap is mostly wider than G₀W₀'s and lacks spin–orbit coupling. A substrate or a dielectric would narrow the gap, and make donors and acceptors shallower. A carrier spreads over the cell if its mean weight on the outer half of the atoms is over 60% of that on all. A charge that is only such a carrier isn't counted, and a method that doesn't hold a charge has no value for its levels. A defect that is positive at mid-gap acts as a donor, and one that is negative as an acceptor, while a neutral one may still be a deep trap. There two charges are given where a level lies within 0.1 eV, and a neutral defect's spread carrier counts as given up. The screening length is 2π times the in-plane polarisability. One-electron levels are Kohn–Sham eigenvalues above that method's valence band, aligned by the far atoms with no charge correction. They're among the ten bands on either side of the last filled one, less those that spread over the cell. Without spin or spin–orbit coupling each holds two electrons. HSE06's solid reservoirs have r²SCAN+rVV10's cells, which are scaled to its own minimum unless they hold layers, chains or molecules. In a limit that is rich in one of the host's elements, the monolayer sets the other's, and no further compound is considered. A method in which the monolayer is unstable against its elements has no such limits. Heights count from the bent sheet, and nearest atoms are in Å from the defect's middle, with z along the normal. Moments are Hirshfeld's. A small v is a vacancy.", "notes": ["At the charge +1, HSE06 didn't hold a further hole at the defect.", "At the charge -2, HSE06 didn't hold a further electron at the defect."], "host_values": {"lattice_constants_Å": {"HSE06": [3.792], "r²SCAN+rVV10": [3.793], "rev-vdW-DF2": [3.777]}, "bonds_in_HSE06_Å": {"Zr–Se": [2.69]}, "band_gap_eV": {"HSE06": 1.21, "screened hybrid": 1.82, "r²SCAN+rVV10": 0.84, "rev-vdW-DF2": 0.46, "r²SCAN+rVV10 with spin–orbit coupling": 0.69, "G₀W₀ from r²SCAN, on HSE06's structure": 1.74}, "valence_band_from_the_vacuum_eV": {"HSE06": -6.18, "screened hybrid": -6.5, "r²SCAN+rVV10": -5.99, "rev-vdW-DF2": -5.76, "r²SCAN+rVV10 with spin–orbit coupling": -5.83}, "static_screening_length_in_r²SCAN+rVV10_Å": 169.1, "carriers_trapped_by_the_perfect_sheet": {"about": "In the same cells and methods, the sheet with no defect was searched for a pair of holes or of electrons that traps itself, from joined atoms and broken bonds, and in HSE06 for a single carrier, from a few distortions. A positive depth means that they are lower trapped than in the band, and a negative one that the state is metastable. No barrier to trapping was calculated, and none of this was checked against a measurement.", "states": [{"carriers": "two holes", "structure_in_HSE06": "Of the host's atoms, these have drawn together: Se–Se from 3.79 to 2.39 Å. Of the host's atoms, these have drawn apart: Se–Zr from 2.69 to 3.69 Å (×2). The sheet bends by 0.3 Å across the cell.", "transition": "(+2/0)", "above_the_valence_band_eV": {"HSE06": -0.48, "screened hybrid": -0.25, "r²SCAN+rVV10": -0.73}}]}, "formation_energy_eV_per_formula_unit": {"HSE06": -4.71, "r²SCAN+rVV10": -4.49, "rev-vdW-DF2": -3.9}}, "formation_energy_when_neutral_eV": {"from hcp Ti and hcp Zr": {"HSE06": 0.98, "r²SCAN+rVV10": 0.99, "rev-vdW-DF2": 0.85}, "on the two limits": "They are lower bounds, since a guest's own compounds with the host's elements may form first, which can raise them by several eV.", "Zr-rich, with Ti from hcp Ti": {"HSE06": 0.98, "r²SCAN+rVV10": 0.99, "rev-vdW-DF2": 0.85}, "Se-rich, with Ti from hcp Ti": {"HSE06": -3.73, "r²SCAN+rVV10": -3.5, "rev-vdW-DF2": -3.05}}, "charge_with_the_Fermi_level_at_mid_gap": {"HSE06": "0", "screened hybrid": "0", "r²SCAN+rVV10": "0", "rev-vdW-DF2": "0"}, "charges_stable_within_the_gap": {"HSE06": [0, -1], "screened hybrid": [0, -1]}, "charge_transition_levels": [{"transition": "(+2/0)", "from_the_vacuum_eV": {"HSE06": -6.5, "screened hybrid": -6.6, "r²SCAN+rVV10": -6.57, "r²SCAN+rVV10 with spin–orbit coupling": -6.56}, "above_the_valence_band_eV": {"HSE06": -0.33, "screened hybrid": -0.1, "r²SCAN+rVV10": -0.58, "r²SCAN+rVV10 with spin–orbit coupling": -0.73}, "below_the_conduction_band_eV": {"HSE06": 1.53, "screened hybrid": 1.93, "r²SCAN+rVV10": 1.42, "r²SCAN+rVV10 with spin–orbit coupling": 1.42}, "notes_on_the_results": {"caution": ["In HSE06 and the screened hybrid the perfect sheet's own level for trapped holes is deeper than this one or within 0.2 eV of it, so in this step the defect holds them little better, if at all."]}}, {"transition": "(0/-1)", "from_the_vacuum_eV": {"HSE06": -5.22, "screened hybrid": -5.16, "r²SCAN+rVV10": -5.12, "rev-vdW-DF2": -5.22, "r²SCAN+rVV10 with spin–orbit coupling": -5.11}, "above_the_valence_band_eV": {"HSE06": 0.96, "screened hybrid": 1.34, "r²SCAN+rVV10": 0.87, "rev-vdW-DF2": 0.54, "r²SCAN+rVV10 with spin–orbit coupling": 0.72}, "below_the_conduction_band_eV": {"HSE06": 0.25, "screened hybrid": 0.48, "r²SCAN+rVV10": -0.03, "rev-vdW-DF2": -0.08, "r²SCAN+rVV10 with spin–orbit coupling": -0.03}}], "agreement_of_the_methods": "HSE06, r²SCAN+rVV10 and rev-vdW-DF2 agree on the sign of the formation energy from the elements, and span 0.14 eV, or 14% of the largest. HSE06, screened hybrid, r²SCAN+rVV10 and rev-vdW-DF2 agree on its charge at mid-gap. From the vacuum, the 3 functionals' (+2/0) levels span 0.10 eV, or 8% of HSE06's gap. From the vacuum, the 4 functionals' (0/-1) levels span 0.10 eV, or 8% of HSE06's gap.", "states": [{"charge": 2, "method": "HSE06", "net_spin_μB": 0, "structure": "One Ti lies 0.54 Å sideways from a site of Zr, with 6 Se at 2.38 (×2), 2.60 (×2) and 2.62 (×2) Å and 3 Zr at 3.45 and 3.61 (×2) Å. Of the host's atoms, these have drawn together: Se–Se from 3.82 to 2.45 Å. The sheet bends by 0.2 Å across the cell.", "Bader_charges_e": ["Ti +1.74"], "one_electron_levels_in_the_gap_eV": {"HSE06": [], "r²SCAN+rVV10 with spin–orbit coupling": ["0.62 (×2): empty"]}, "charge_correction_eV": 1.63, "nearest_atoms": ["Ti 0.00 0.00 0.00", "Se -0.51 -2.38 -0.98", "Se -1.81 -1.64 0.97", "Se 1.69 0.69 -1.53", "Se -0.26 1.80 1.55", "Se 1.55 -1.34 1.61", "Se -1.93 0.68 -1.61", "Zr 1.72 2.99 0.02", "Zr -2.17 2.88 -0.15", "Zr 3.58 -0.44 0.17", "Zr -4.10 -0.42 -0.36", "Zr 1.68 -3.77 0.35"], "next_states_found": [{"higher_by_eV": {"HSE06": 0.13}, "net_spin_μB": 0, "structure": "One Ti lies 0.22 Å along the normal and 0.08 Å sideways from a site of Zr, with 6 Se at 2.48 (×2), 2.58 and 2.61 (×3) Å and 6 Zr at 3.74 (×2), 3.93 (×2) and 4.01 (×2) Å. Of the host's atoms, these have drawn together: Se–Se from 3.79 to 2.37 Å. Of the host's atoms, these have drawn apart: Se–Zr from 2.69 to 3.65 Å (×2). The sheet bends by 0.2 Å across the cell."}]}, {"charge": 0, "method": "HSE06", "net_spin_μB": 0, "structure": "One Ti lies on a site of Zr, with 6 Se at 2.58 (×4) and 2.59 (×2) Å and 6 Zr at 3.76 (×5) and 3.77 Å.", "Bader_charges_e": ["Ti +1.81"], "one_electron_levels_in_the_gap_eV": {"HSE06": [], "r²SCAN+rVV10 with spin–orbit coupling": []}, "nearest_atoms": ["Ti 0.00 0.00 0.01", "Se -0.01 -2.07 -1.50", "Se 1.80 1.06 -1.50", "Se -1.81 1.06 -1.50", "Se 1.80 -1.03 1.54", "Se -1.81 -1.03 1.54", "Se 0.00 2.09 1.55", "Zr 1.88 -3.25 0.01", "Zr -1.88 3.26 0.03", "Zr 1.87 3.27 0.03", "Zr -1.89 -3.24 0.02", "Zr 3.76 0.01 0.02", "Zr -3.76 0.01 0.02"]}, {"charge": -1, "method": "HSE06", "net_spin_μB": 1, "structure": "One Ti lies on a site of Zr, with 6 Se at 2.61 (×2) and 2.67 (×4) Å and 6 Zr at 3.68 (×2) and 3.74 (×4) Å.", "largest_moments_μB": ["Ti 0.84"], "Bader_charges_e": ["Ti +1.65"], "one_electron_levels_in_the_gap_eV": {"HSE06": ["0.06: up, filled, 60% on Ti, 29% on Se, 11% on Zr"], "r²SCAN+rVV10 with spin–orbit coupling": ["0.51: filled"]}, "charge_correction_eV": 0.42, "nearest_atoms": ["Ti 0.00 0.00 0.00", "Se 0.00 -2.14 -1.51", "Se 0.00 2.14 1.51", "Se 1.86 1.08 -1.58", "Se 1.86 -1.08 1.58", "Se -1.86 -1.08 1.58", "Se -1.86 1.08 -1.58", "Zr 3.68 0.00 0.00", "Zr -3.68 0.00 0.00", "Zr -1.87 3.23 -0.04", "Zr 1.87 -3.23 0.05", "Zr 1.87 3.24 -0.04", "Zr -1.87 -3.24 0.05"]}], "run_times": ["r²SCAN+rVV10 single point in our DFT code (36 atoms): 15 s on 4 vCPUs (AMD EPYC).", "r²SCAN+rVV10 rough relaxations of the search, up to eight in turn, in our DFT code, 14 runs (36 atoms): 29 to 996 s each on 4 vCPUs (AMD EPYC, Intel Xeon).", "relaxations with a learned potential, and not DFT (36 atoms): 10 s on one shared H100.", "relaxations with the learned potential PET-MAD, and not DFT (36 atoms): 74 s on 16 vCPUs (AMD EPYC).", "r²SCAN+rVV10 single point in our DFT code, 5 runs (108 atoms): 42 to 153 s each on 16 vCPUs (AMD EPYC, Intel Xeon).", "r²SCAN+rVV10 relaxation in our DFT code, 10 runs (108 atoms): 67 to 433 s each on 16 vCPUs (AMD EPYC, AMD EPYC 9755, Intel Xeon).", "HSE06 single point in our DFT code (108 atoms): 16 s on one H200.", "HSE06 relaxation in our DFT code, 3 runs (108 atoms): 339 to 3,379 s each on 16 vCPUs (AMD EPYC 9755, Intel Xeon).", "HSE06 relaxation in our DFT code, 3 runs (108 atoms): 13 to 48 s each on one H200.", "HSE06 search for a lower electronic state in our DFT code (108 atoms): 1,058 s on 32 vCPUs (AMD EPYC).", "r²SCAN+rVV10 search for a lower electronic state in our DFT code, 3 runs (108 atoms): 179 to 481 s each on 16 vCPUs (AMD EPYC, Intel Xeon).", "screened hybrid single point in our DFT code (108 atoms): 32 s on one H200.", "screened hybrid single point with a search for a lower electronic state in our DFT code (108 atoms): 1,631 s on 32 vCPUs (Intel Xeon).", "rev-vdW-DF2 single point in our DFT code (108 atoms): 57 s on 16 vCPUs (AMD EPYC).", "rev-vdW-DF2 relaxation with a search for a lower electronic state in our DFT code, 3 runs (108 atoms): 84 to 253 s each on 16 vCPUs (AMD EPYC, Intel Xeon).", "r²SCAN+rVV10 spin–orbit single point in our DFT code (108 atoms): 15 s on one H200.", "r²SCAN+rVV10 spin–orbit single point with a search for a lower electronic state in our DFT code (108 atoms): 714 s on 32 vCPUs (Intel Xeon).", "HSE06 search for a lower electronic state in our DFT code, 2 runs (108 atoms): 44 to 73 s each on one H200.", "screened hybrid single point with a search for a lower electronic state in our DFT code, 2 runs (108 atoms): 50 to 182 s each on one H200.", "r²SCAN+rVV10 spin–orbit single point with a search for a lower electronic state in our DFT code, 2 runs (108 atoms): 19 to 41 s each on one H200."]}